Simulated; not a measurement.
{"material": "amorphous SiO₂/largely crystalline HfO₂ with an oxide layer of 75% P and 25% Ge", "family": "dipole layers between amorphous silica and largely crystalline hafnia", "design": {"dopant": "P", "codopant": "Ge", "share": 25}, "added_cations_1e14_per_cm2": {"Ge": 1.81, "P": 5.44}, "method": "Learned potentials made this structure. NEP89 quenched the two films, and PET-MAD relaxed them, and then, with every mass set to 25 u, melted the middle of the stack at 5000 K, held it at 3200 K for 4.5 ps, cooled it to 1400 K in 9 ps and then to 100 K, and relaxed it. r²SCAN at 500 eV (PAW, Γ point, dipole correction) then relaxed it for up to 12 steps, towards 0.12 eV/Å. Atoms tagged 0 stayed where the potentials put them, and those tagged 2 moved as one body. The undoped stacks' and crystalline oxides' values were calculated beforehand in the DFT code, with the same PAW files. A threshold shift is the vacuum step of a blank, which is the same stack with a layer of HfO₂, less this stack's. In trials with P alone, no chain of bonds joined the silica to the hafnia in 3 of 16 cells. The shift of such a cell is that of two separate faces with the oxide between them, and not of a bonded gate stack.", "check_against_measurements": "This method missed its check: for six elements, differences between mean shifts were 0.32 V off, where 0.25 was allowed and predicting no change gives 0.44. That supports a large change's direction, and not its size. The other quantities are unchecked. No measured shift was compared for Ge. No measured shift was compared for P.", "limits": "There is no silicon channel, gate metal or fixed charge, and the layer was put at the interface by hand. The potentials have no explicit long-range electrostatics. PET-MAD's energies favour large dipoles more than r²SCAN's do, so it probably exaggerates differences between layers. The slab's free faces can set its gap. The melt's height is fixed by an assumed volume for each oxide, which the added thickness mostly repeats.", "note": "This is one small glass. Its step scatters from glass to glass by 0.6 to 1.2 V, depending on the layer, so only the mean of many is a prediction. A state's shares are as the DFT code divides it among the atoms, and another division would give other shares.", "zero_of_the_shifts": "The blank only adds HfO₂ to HfO₂, which should shift nothing, yet its vacuum step lies 0.26 ± 0.05 V from that of the stack with no layer, for an unknown cause. So the zero of these shifts is unsure by about that much, and those from the blank were mostly more negative than the measured ones. This layer's mean shift is negative from the blank and positive from the stack with no layer, so the calculation doesn't show which way it moves a threshold.", "threshold_shift_of_all_cells_V": {"mean": -0.185, "standard_error": 0.107, "cells": 119, "mean_from_the_stack_with_no_layer": 0.08}, "r2SCAN": {"vacuum_step_hafnia_less_silica_eV": -1.207, "slab_gap_eV": 4.304, "highest_filled_state_shares": {"O": 0.95, "Si": 0.0, "Hf": 0.05, "P": 0.0, "Ge": 0.0}, "lowest_empty_state_shares": {"O": 0.5, "Si": 0.0, "Hf": 0.3, "P": 0.03, "Ge": 0.17}, "threshold_shift_V": -0.312, "largest_force_left_eV_per_angstrom": 0.104, "dopants": {"Ge": {"effective_coordination_number": 3.98, "oxygen_bond_angstrom": 1.75, "share_of_its_oxygens_on_Si": 0.12, "share_of_its_oxygens_on_Hf": 0.5}, "P": {"effective_coordination_number": 3.92, "oxygen_bond_angstrom": 1.536, "share_of_its_oxygens_on_Si": 0.05, "share_of_its_oxygens_on_Hf": 0.68}}, "Si_O_Si_bridges": 47, "oxygens_on_one_Si": 2, "O_O_bonds": 0}, "structure_from_the_learned_potentials": {"cell_angstrom": [10.5, 10.5, 30.0], "elements": "O Si O Si O O O Si O O Si Si O O Si Si O Si O Si O O O O O O Si O O Si Si O Si O O O O O O O O O Si O Si Si Si Si O O O O O O O O Si Si O O O O Si Si O O Si O O O O Si O O Hf O Hf O O O O O O O Hf Hf O Hf O O O O O O O O O O O Hf O Hf O O O Hf Hf O Hf O Hf O O O O Hf O O O O O Hf Hf Hf O Hf O Hf O O O O O Hf Hf O Hf Hf Hf O Hf O Hf O P O P O O O O O O O P P Ge O O O O O P O Ge O O O O O P", "tags": "100110101110011100010110001110011100100000011001011110001000101100111110121121111111111222122111222222212111222122212121222111112221211222211122111111111111111111111111111", "positions_angstrom": [[5.733, 0.445, 14.431], [8.084, 5.656, 6.525], [2.458, 1.23, 7.721], [0.671, 1.678, 11.964], [3.99, 6.048, 9.834], [4.621, 7.228, 5.43], [5.776, 1.07, 11.942], [8.967, 0.831, 7.11], [3.954, 7.166, 12.155], [5.631, 8.039, 10.284], [2.972, 3.378, 11.284], [7.81, 8.662, 6.727], [7.625, 8.585, 8.36], [8.306, 6.703, 10.431], [3.036, 6.311, 11.145], [6.525, 9.091, 9.445], [8.011, 5.58, 8.154], [2.859, 3.557, 5.692], [8.404, 7.239, 6.198], [8.076, 6.552, 12.028], [5.014, 1.647, 7.168], [8.625, 7.981, 12.56], [9.92, 2.711, 11.973], [6.356, 9.006, 6.095], [0.539, 3.223, 7.89], [4.599, 8.04, 7.894], [5.934, 2.466, 11.164], [9.278, 4.33, 10.069], [6.483, 6.531, 12.317], [5.016, 5.669, 5.844], [3.93, 6.607, 8.32], [7.406, 9.74, 10.627], [1.234, 7.388, 9.14], [2.514, 3.044, 9.764], [9.648, 1.973, 6.161], [4.716, 5.544, 7.422], [0.855, 0.902, 10.531], [10.43, 6.488, 8.878], [6.643, 5.344, 5.76], [5.637, 10.237, 8.683], [2.336, 6.854, 8.078], [2.965, 3.714, 7.304], [6.07, 1.26, 8.315], [7.318, 3.202, 11.582], [5.437, 7.694, 11.869], [10.417, 3.417, 6.371], [4.815, 8.59, 6.364], [8.511, 9.409, 11.774], [9.85, 0.458, 8.404], [9.847, 9.55, 10.903], [7.961, 10.423, 12.941], [2.098, 2.386, 12.234], [1.753, 7.161, 10.657], [3.967, 4.629, 5.097], [7.546, 1.38, 7.668], [0.984, 8.976, 8.969], [6.316, 10.491, 12.999], [3.644, 0.997, 6.579], [3.87, 9.921, 6.149], [9.304, 4.615, 6.14], [4.572, 3.273, 11.493], [1.226, 3.705, 5.389], [9.056, 5.773, 9.354], [8.823, 3.817, 11.544], [8.76, 9.914, 6.322], [3.258, 1.998, 5.333], [0.13, 10.218, 9.637], [5.682, 9.026, 12.739], [5.978, 2.241, 9.571], [8.77, 5.159, 12.502], [0.313, 0.727, 13.284], [2.073, 2.758, 8.256], [10.415, 5.74, 16.828], [3.241, 9.089, 23.081], [10.132, 10.312, 21.083], [3.217, 9.074, 19.67], [1.489, 7.975, 23.366], [1.424, 7.527, 21.332], [1.752, 7.204, 18.719], [6.213, 8.595, 16.073], [10.152, 7.39, 14.97], [3.302, 5.276, 20.228], [4.946, 2.447, 21.232], [10.146, 10.384, 15.668], [2.633, 1.434, 17.133], [10.071, 9.923, 17.871], [6.46, 10.06, 19.043], [10.24, 0.062, 24.469], [8.488, 4.16, 24.895], [4.987, 4.159, 24.903], [5.104, 5.145, 16.368], [8.491, 1.354, 24.844], [1.491, 9.414, 24.893], [10.275, 0.964, 19.442], [6.102, 0.997, 16.941], [1.694, 2.834, 20.903], [10.239, 9.09, 23.08], [8.488, 9.412, 24.895], [4.989, 6.602, 24.846], [3.241, 5.309, 24.471], [10.236, 1.312, 22.885], [3.241, 0.059, 24.472], [1.486, 6.603, 24.838], [8.791, 5.311, 20.826], [1.485, 1.355, 24.842], [0.253, 2.915, 19.441], [2.934, 8.638, 17.711], [3.318, 1.442, 19.134], [6.739, 0.06, 24.472], [3.242, 3.84, 23.08], [8.488, 2.724, 23.369], [1.281, 2.769, 17.83], [6.735, 3.84, 23.082], [3.241, 1.313, 22.889], [4.99, 9.41, 24.899], [3.258, 0.271, 20.843], [6.734, 6.563, 22.89], [8.223, 10.478, 21.289], [6.737, 9.091, 23.079], [1.526, 10.254, 17.68], [10.239, 6.562, 22.885], [8.488, 7.975, 23.369], [6.738, 5.308, 24.473], [6.142, 6.861, 17.066], [3.874, 10.162, 16.609], [10.225, 6.885, 20.571], [4.422, 7.381, 17.886], [3.25, 7.156, 20.572], [1.492, 4.161, 24.895], [3.24, 6.563, 22.888], [4.993, 1.353, 24.848], [7.047, 6.903, 18.772], [8.49, 6.601, 24.839], [3.589, 3.348, 20.146], [6.884, 6.585, 20.7], [10.24, 3.838, 23.08], [4.989, 7.972, 23.37], [1.491, 2.724, 23.368], [10.24, 5.309, 24.468], [5.021, 10.207, 21.398], [6.527, 0.819, 20.879], [4.404, 3.833, 18.361], [4.988, 2.722, 23.372], [6.738, 1.314, 22.888], [9.481, 6.887, 16.31], [8.376, 0.451, 17.641], [4.006, 4.266, 16.959], [1.869, 7.802, 16.101], [2.658, 5.106, 17.005], [8.489, 7.72, 21.253], [1.249, 9.191, 14.137], [2.562, 4.879, 11.689], [9.532, 8.048, 17.286], [8.857, 3.658, 18.965], [1.236, 7.691, 14.712], [6.972, 0.715, 18.191], [5.509, 10.154, 15.945], [0.526, 5.112, 19.417], [8.088, 6.392, 16.077], [10.17, 8.818, 19.663], [6.659, 4.531, 20.19], [6.857, 1.923, 19.115], [8.101, 4.014, 20.244], [1.756, 6.744, 13.747], [1.312, 5.707, 17.951], [3.673, 2.986, 16.185], [8.354, 2.833, 21.204], [5.126, 7.456, 21.171], [1.532, 10.28, 21.55], [1.858, 0.968, 15.227], [0.739, 0.118, 14.657]]}, "structure_after_r2SCAN": {"cell_angstrom": [10.5, 10.5, 30.0], "elements": "O Si O Si O O O Si O O Si Si O O Si Si O Si O Si O O O O O O Si O O Si Si O Si O O O O O O O O O Si O Si Si Si Si O O O O O O O O Si Si O O O O Si Si O O Si O O O O Si O O Hf O Hf O O O O O O O Hf Hf O Hf O O O O O O O O O O O Hf O Hf O O O Hf Hf O Hf O Hf O O O O Hf O O O O O Hf Hf Hf O Hf O Hf O O O O O Hf Hf O Hf Hf Hf O Hf O Hf O P O P O O O O O O O P P Ge O O O O O P O Ge O O O O O P", "tags": "100110101110011100010110001110011100100000011001011110001000101100111110121121111111111222122111222222212111222122212121222111112221211222211122111111111111111111111111111", "positions_angstrom": [[5.862, 0.573, 14.382], [8.084, 5.656, 6.525], [2.458, 1.23, 7.721], [0.707, 1.719, 11.936], [4.012, 6.07, 9.835], [4.621, 7.228, 5.43], [5.829, 1.088, 11.882], [8.967, 0.831, 7.11], [4.007, 7.217, 12.131], [5.681, 8.059, 10.296], [3.0, 3.424, 11.266], [7.81, 8.662, 6.727], [7.625, 8.585, 8.36], [8.305, 6.707, 10.431], [3.067, 6.356, 11.152], [6.55, 9.113, 9.448], [8.011, 5.58, 8.154], [2.859, 3.557, 5.692], [8.404, 7.239, 6.198], [8.114, 6.57, 12.033], [5.014, 1.647, 7.168], [8.676, 7.999, 12.55], [9.922, 2.709, 11.948], [6.356, 9.006, 6.095], [0.539, 3.223, 7.89], [4.599, 8.04, 7.894], [5.958, 2.501, 11.136], [9.29, 4.339, 10.062], [6.527, 6.571, 12.356], [5.016, 5.669, 5.844], [3.93, 6.607, 8.32], [7.464, 9.764, 10.606], [1.237, 7.389, 9.142], [2.523, 3.075, 9.755], [9.648, 1.973, 6.161], [4.716, 5.544, 7.422], [0.878, 0.933, 10.504], [10.43, 6.488, 8.878], [6.643, 5.344, 5.76], [5.637, 10.237, 8.683], [2.336, 6.854, 8.078], [2.965, 3.714, 7.304], [6.07, 1.26, 8.315], [7.32, 3.262, 11.577], [5.494, 7.736, 11.882], [10.417, 3.417, 6.371], [4.815, 8.59, 6.364], [8.564, 9.422, 11.758], [9.85, 0.458, 8.404], [9.905, 9.557, 10.905], [8.034, 10.461, 12.902], [2.119, 2.44, 12.21], [1.773, 7.185, 10.655], [3.967, 4.629, 5.097], [7.546, 1.38, 7.668], [0.984, 8.976, 8.969], [6.392, 10.546, 12.96], [3.644, 0.997, 6.579], [3.87, 9.921, 6.149], [9.304, 4.615, 6.14], [4.595, 3.301, 11.465], [1.226, 3.705, 5.389], [9.055, 5.78, 9.353], [8.838, 3.837, 11.538], [8.76, 9.914, 6.322], [3.258, 1.998, 5.333], [0.154, 10.233, 9.627], [5.744, 9.076, 12.746], [5.998, 2.27, 9.546], [8.823, 5.18, 12.498], [0.433, 0.789, 13.284], [2.073, 2.758, 8.256], [10.795, 5.89, 16.712], [3.548, 9.228, 23.024], [10.461, 10.496, 21.055], [3.535, 9.211, 19.637], [1.796, 8.114, 23.31], [1.721, 7.666, 21.274], [2.092, 7.358, 18.652], [6.59, 8.788, 16.02], [10.462, 7.618, 14.946], [3.582, 5.423, 20.128], [5.238, 2.585, 21.17], [10.448, 10.43, 15.659], [2.933, 1.597, 17.055], [10.39, 10.066, 17.855], [6.807, 10.216, 18.956], [10.547, 0.201, 24.413], [8.795, 4.299, 24.839], [5.294, 4.298, 24.846], [5.444, 5.308, 16.284], [8.798, 1.493, 24.788], [1.798, 9.553, 24.836], [10.604, 1.133, 19.41], [6.473, 1.168, 16.863], [2.011, 2.997, 20.815], [10.546, 9.229, 23.023], [8.795, 9.551, 24.839], [5.296, 6.741, 24.789], [3.548, 5.448, 24.415], [10.543, 1.451, 22.828], [3.548, 0.198, 24.415], [1.793, 6.742, 24.782], [9.099, 5.443, 20.776], [1.792, 1.494, 24.785], [0.564, 3.092, 19.372], [3.262, 8.806, 17.672], [3.647, 1.6, 19.044], [7.046, 0.199, 24.415], [3.549, 3.979, 23.024], [8.795, 2.863, 23.313], [1.606, 2.937, 17.776], [7.042, 3.98, 23.025], [3.548, 1.452, 22.833], [5.297, 9.55, 24.842], [3.584, 0.423, 20.776], [7.041, 6.702, 22.833], [8.539, 10.599, 21.267], [7.044, 9.23, 23.023], [1.833, 10.426, 17.651], [10.546, 6.701, 22.828], [8.795, 8.114, 23.312], [7.045, 5.448, 24.417], [6.484, 7.028, 16.975], [4.194, 10.34, 16.599], [10.53, 7.039, 20.507], [4.764, 7.574, 17.76], [3.551, 7.286, 20.539], [1.799, 4.3, 24.838], [3.548, 6.702, 22.831], [5.3, 1.492, 24.791], [7.343, 7.031, 18.704], [8.798, 6.74, 24.783], [3.919, 3.492, 20.051], [7.193, 6.724, 20.637], [10.547, 3.977, 23.024], [5.296, 8.112, 23.314], [1.798, 2.863, 23.311], [10.547, 5.448, 24.412], [5.349, 10.358, 21.332], [6.863, 0.96, 20.822], [4.773, 4.021, 18.298], [5.295, 2.862, 23.315], [7.045, 1.454, 22.831], [9.829, 7.045, 16.272], [8.733, 0.648, 17.605], [4.356, 4.431, 16.895], [2.207, 7.982, 16.047], [3.012, 5.269, 16.949], [8.793, 7.847, 21.192], [1.586, 9.338, 14.074], [2.596, 4.919, 11.687], [9.886, 8.149, 17.314], [9.15, 3.804, 18.91], [1.55, 7.849, 14.674], [7.318, 0.888, 18.131], [5.82, 10.319, 15.927], [0.818, 5.281, 19.327], [8.44, 6.551, 16.015], [10.495, 8.981, 19.645], [6.964, 4.671, 20.149], [7.174, 2.086, 19.06], [8.407, 4.156, 20.192], [2.023, 6.857, 13.733], [1.653, 5.862, 17.878], [4.017, 3.14, 16.143], [8.658, 2.974, 21.149], [5.434, 7.579, 21.11], [1.864, 10.448, 21.513], [2.096, 1.121, 15.156], [0.997, 0.224, 14.621]]}, "run_times": ["melt and quench of 2 cells with the learned potential PET-MAD, 64 runs (171 atoms): 2,592 to 8,457 s each on 4 vCPUs (AMD EPYC, Intel Xeon).", "r²SCAN relaxation, 127 runs (171 atoms): 116 to 1,870 s each on 16 vCPUs (AMD EPYC, Intel Xeon).", "HSE06 single point, 4 runs (171 atoms): 499 to 594 s each on 16 vCPUs (AMD EPYC)."]}